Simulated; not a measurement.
{"formula": "CaCuSi3", "space_group": "I4mm", "property": "electric field gradients and quadrupole couplings", "method": {"name": "r²SCAN", "program": "dft", "known_error": "In our tests on 74 crystals, 83 quadrupole couplings of various elements lay typically 10% from the measured ones, and within 25% four times in five, though small ones can be far off."}, "notes": ["The gradients are for atoms at rest. Vzz is the tensor's principal value of largest size. A coupling is the size of eQVzz/h, for the isotope's tabulated quadrupole moment Q (Stone, IAEA, INDC(NDS)-0833, 2021). A site's number counts its element's sites in the structure's order."], "caution": "Some of these results are doubtful; see the notes after them.", "values": {"sites": {"Ca": {"Vzz_1e21_V_per_m2": 0.69, "asymmetry": 0.0, "isotope": "43Ca", "quadrupole_coupling_size_MHz": 0.685, "highest_NQR_line_MHz": 0.147}, "Cu": {"Vzz_1e21_V_per_m2": -1.93, "asymmetry": 0.0, "Vzz_axis": "along c (towards a neighbouring Si)", "isotope": "63Cu", "quadrupole_coupling_size_MHz": 10.3, "highest_NQR_line_MHz": 5.14}, "Si1": {"Vzz_1e21_V_per_m2": -3.03, "asymmetry": 0.0}, "Si2": {"Vzz_1e21_V_per_m2": -3.53, "asymmetry": 0.73}}}, "structure": {"cell": {"a": 4.162, "c": 9.708}, "sites": [["Ca", "2a", 0, 0, 0], ["Cu", "2a", 0, 0, 0.3685], ["Si", "2a", 0, 0, 0.6095], ["Si", "4b", 0, 0.5, 0.2479]], "relaxed_in": "r²SCAN", "starting_structure": "a calculated one from the Open Quantum Materials Database"}, "ground_state": {"method": "r²SCAN", "program": "dft", "energy_above_hull_meV_per_atom": 100, "magnetic_order": "none"}, "notes_on_the_results": {"notes": ["By Löwdin's projections, Cu's d orbitals hold 9.66 electrons, and dxy + dx²−y² − (dxz + dyz)/2 − dz² is −0.02, with z along the axis of Vzz. These counts move charge from anions to cations, so they compare only between sites with like neighbours, and to about 0.03 electron. A positive imbalance makes Vzz more positive, but uneven p orbitals, which aren't counted, often outweigh it.", "At Ca, Si1 and Si2, a coarser mesh of k-points may change the gradient by up to a quarter, or by 0.04 × 10²¹ V/m² where it is small."]}, "run_times": {"this_property": ["r²SCAN single point with electric field gradients, 2 runs (5 atoms): 18 s (2,025 k-points) and 37 s (4,800 k-points) on 4 vCPUs (AMD EPYC).", "r²SCAN single point (5 atoms, 1,125 k-points): 16 s on 4 vCPUs (AMD EPYC).", "Together these used 4.7 vCPU-minutes."]}}